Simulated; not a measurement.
{"formula": "La4Ge2Te", "space_group": "I-42d", "property": "Bader charges", "method": {"name": "r²SCAN, with Bader's analysis of the density", "program": "our DFT code", "known_error": "In our tests on over 100 crystals, our DFT code's and VASP's mean charges of an element differed by 0.01 e in the median, and by about 0.3 e at most, in perchlorates, where our DFT code's match a calculation with all the electrons."}, "notes": ["A Bader charge is not an oxidation state: in a salt it's usually smaller, and in an alloy it also counts how the atoms share the space.", "Our own script averages the atoms' charges, and gives any maximum of the density on a bond between two like atoms of a non-metal or metalloid to those atoms.", "Electrons between the atoms, as in an electride, count as an atom's unless the density has a maximum there.", "The values leave out spin–orbit coupling."], "caution": "The crystal's structure or ground state is in some doubt; see the notes after the results.", "values": {"mean_charges_e": {"La": 1.32, "Ge": -1.91, "Te": -1.44}, "mean_basin_volumes_Å3": {"La": 25.5, "Ge": 35.9, "Te": 39.8}}, "structure": {"cell": {"a": 9.525, "c": 9.422}, "sites": [["La", "16e", 0.0706, 0.1747, 0.319], ["Ge", "8d", 0.3662, 0.25, 0.125], ["Te", "4a", 0, 0, 0]], "relaxed_in": "r²SCAN", "starting_structure": "a calculated one from the Alexandria database"}, "ground_state": {"method": "r²SCAN", "program": "our DFT code", "energy_above_hull_meV_per_atom": 36, "magnetic_order": "ferromagnetic", "kind_of_order_is_decided_in_this_method": false}, "notes_on_the_results": {"notes": ["The remaining notes are on the crystal's structure and ground state.", "The magnetic order is undecided, since the lowest states are too close to rank with confidence. DFT often gives a metal weak moments that the real one lacks, so this one's may not be real."]}, "run_times": {"this_property": ["Our DFT code, r²SCAN single point with Bader charges (14 atoms, 6×6×6 k-mesh, spin-polarised): 2.2 min on 16 vCPUs (AMD EPYC)."]}}